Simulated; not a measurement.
{"formula": "La4SiTe3", "space_group": "P2/c", "property": "electric field gradients and quadrupole couplings", "method": {"name": "r²SCAN+rVV10", "program": "dft", "known_error": "In our tests on 74 crystals, 83 quadrupole couplings of various elements lay typically 10% from the measured ones, and within 25% four times in five, though small ones can be far off."}, "notes": ["The gradients are for atoms at rest. Vzz is the tensor's principal value of largest size. A coupling is the size of eQVzz/h, for the isotope's tabulated quadrupole moment Q (Stone, IAEA, INDC(NDS)-0833, 2021). A site's number counts its element's sites in the structure's order.", "Spin–orbit coupling is left out, which can move the gradients at and beside Te. In our tests it moved some heavy elements' by next to nothing, and Bi's in Bi₂Se₃ by over half."], "caution": "Some of these results are doubtful; see the notes after them.", "values": {"sites": {"La1": {"Vzz_1e21_V_per_m2": 3.43, "asymmetry": 0.54, "Vzz_axis": "towards a neighbouring Te", "isotope": "139La", "quadrupole_coupling_size_MHz": 17.1, "highest_NQR_line_MHz": 3.55}, "La2": {"Vzz_1e21_V_per_m2": -3.46, "asymmetry": 0.06, "Vzz_axis": "towards a neighbouring Si", "isotope": "139La", "quadrupole_coupling_size_MHz": 17.2, "highest_NQR_line_MHz": 3.69}, "Si": {"Vzz_1e21_V_per_m2": 0.29, "asymmetry": 0.52}, "Te1": {"Vzz_1e21_V_per_m2": 1.36, "asymmetry": 0.63}, "Te2": {"Vzz_1e21_V_per_m2": -5.74, "asymmetry": 0.01}, "Te3": {"Vzz_1e21_V_per_m2": 5.6, "asymmetry": 0.21}}}, "structure": {"cell": {"a": 7.911, "b": 9.084, "c": 7.812, "beta": 109.37}, "sites": [["La", "4g", 0.2275, 0.1134, 0.0007], ["La", "4g", 0.2371, 0.3579, 0.4846], ["Si", "2e", 0, 0.1255, 0.25], ["Te", "2e", 0, 0.623, 0.25], ["Te", "2f", 0.5, 0.3782, 0.25], ["Te", "2f", 0.5, 0.8747, 0.25]], "relaxed_in": "r²SCAN+rVV10", "starting_structure": "a guess, made by putting other elements into another crystal's structure, and relaxing or resizing it with learned potentials"}, "ground_state": {"method": "r²SCAN+rVV10", "program": "dft", "energy_above_hull_meV_per_atom": 1, "magnetic_order": "none"}, "notes_on_the_results": {"notes": ["At Si, Te1, Te2 and Te3, a coarser mesh of k-points may change the gradient by up to a quarter, or by 0.04 × 10²¹ V/m² where it is small."]}, "run_times": {"this_property": ["r²SCAN+rVV10 single point with electric field gradients, 2 runs (16 atoms): 28 s (180 k-points) and 43 s (384 k-points) on 16 vCPUs (AMD EPYC)."]}}